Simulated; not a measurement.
{"formula": "SbTeCl", "space_group": "P6_3mc", "property": "Bader charges", "method": {"name": "r²SCAN+rVV10, with Bader's analysis of the density", "program": "our DFT code", "known_error": "In our tests on over 100 crystals, our DFT code's and VASP's mean charges of an element differed by 0.01 e in the median, and by about 0.3 e at most, in perchlorates, where our DFT code's match a calculation with all the electrons."}, "notes": ["A Bader charge is not an oxidation state: in a salt it's usually smaller, and in an alloy it also counts how the atoms share the space.", "Our own script averages the atoms' charges, and gives any maximum of the density on a bond between two like atoms of a non-metal or metalloid to those atoms.", "The values leave out spin–orbit coupling.", "The remaining notes are on the crystal's structure and ground state.", "The gap in r²SCAN+rVV10 is typically 20 to 30% too narrow, by our tests.", "With spin–orbit coupling a gap in r²SCAN+rVV10 is usually too narrow, so it needn't be nearer the real one than the gap without."], "values": {"mean_charges_e": {"Sb": 0.93, "Te": -0.29, "Cl": -0.64}, "mean_basin_volumes_Å3": {"Sb": 24.0, "Te": 38.9, "Cl": 30.8}}, "structure": {"cell": {"a": 4.148, "c": 12.564}, "sites": [["Sb", "2b", "1/3", "2/3", 0], ["Te", "2b", "1/3", "2/3", 0.3634], ["Cl", "2a", 0, 0, 0.1337]], "relaxed_in": "r²SCAN+rVV10", "starting_structure": "a calculated one from the Alexandria database"}, "ground_state": {"method": "r²SCAN+rVV10", "program": "our DFT code", "energy_above_hull_meV_per_atom": 4, "magnetic_order": "none"}, "run_times": {"this_property": ["Our DFT code, r²SCAN+rVV10 single point with Bader charges (6 atoms, 243 k-points): 20 s on 4 vCPUs (Intel Xeon)."]}}